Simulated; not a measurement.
{"formula": "Mg4HgS5", "space_group": "R3m", "property": "Seebeck coefficient against doping and temperature", "of": {"carriers": "electrons"}, "method": {"name": "Boltzmann equation at a constant relaxation time, on r²SCAN's bands with spin–orbit coupling", "program": "The DFT code and BoltzTraP2 26.3.1", "known_error": "In our only tests with gaps over 1 eV in r²SCAN, on three oxides and TiCoSb, whose gaps reach 2.2 eV, it fell short of all 14 measured coefficients, typically by a third. Our checks add no k-points between the lines that a note describes, so a value can occasionally be off by several times what they show, above all where many bands cross near an edge, as in a supercell."}, "notes": ["Each mass is that of one parabolic band with as many electrons and the same conductivity or Seebeck coefficient.", "The values without an axis are for grains of all orientations side by side.", "While one sign of carrier conducts, the coefficient depends on how the relaxation time changes with energy, and not on its length. The second set of values has scattering in proportion to the density of states, which in doped crystals missed measurements by more, nearly always falling short, and sometimes had the wrong sign.", "The highest power factor is sought among the dopings of 10¹⁷ to 10²¹ per cm³ that give the coefficient the carriers' own sign, and leave the Fermi level within 0.5 eV of the gap.", "Doping only moves the Fermi level in the static crystal's bands, which is crude at 10²¹ per cm³. Phonon drag and polarons are left out, and whether the crystal can be so doped or so heated isn't calculated.", "The remaining notes are on the crystal's structure and ground state.", "The gap in r²SCAN is typically 20 to 30% too narrow, by our tests."], "caution": "Some of these results are doubtful; see the notes after them.", "structure": {"cell": {"a": 4.044, "c": 49.432}, "sites": [["Mg", "3a", 0, 0, 0], ["Mg", "3a", 0, 0, 0.1969], ["Mg", "3a", 0, 0, 0.3988], ["Mg", "3a", 0, 0, 0.7978], ["Hg", "3a", 0, 0, 0.597], ["S", "3a", 0, 0, 0.1472], ["S", "3a", 0, 0, 0.3492], ["S", "3a", 0, 0, 0.5454], ["S", "3a", 0, 0, 0.7482], ["S", "3a", 0, 0, 0.9505]], "relaxed_in": "r²SCAN", "starting_structure": "a calculated one from the Alexandria database"}, "values": {"net_doping_per_cm3": [1e+18, 1e+19, 1e+20, 1e+21], "seebeck_coefficient_microvolt_per_K": {"300 K": [-345, -164, -41, null], "600 K": [-436, -243, -77, null], "900 K": [-484, -288, -107, null]}, "seebeck_coefficient_with_scattering_by_density_of_states_microvolt_per_K": {"300 K": [-288, -112, -31, null], "600 K": [-383, -195, -58, null], "900 K": [-439, -246, -82, null]}, "seebeck_coefficient_by_axis_microvolt_per_K": {"a": {"300 K": [-349, -169, -42, null], "600 K": [-442, -249, -80, null], "900 K": [-489, -292, -110, null]}, "c": {"300 K": [-315, -126, 6, null], "600 K": [-379, -182, -7, null], "900 K": [-414, -216, -27, null]}}, "conductivity_over_relaxation_time_1e18_per_ohm_m_s": {"300 K": [0.094, 0.9, 6.9, null], "600 K": [0.083, 0.8, 6.6, null], "900 K": [0.075, 0.73, 6.3, null]}, "conductivity_over_relaxation_time_by_axis_1e18_per_ohm_m_s": {"a": {"300 K": [0.12, 1.2, 10, null], "600 K": [0.11, 1.1, 9.6, null], "900 K": [0.1, 1.0, 9.1, null]}, "c": {"300 K": [0.038, 0.32, 0.76, null], "600 K": [0.023, 0.21, 0.71, null], "900 K": [0.016, 0.14, 0.63, null]}}, "undoped_seebeck_coefficient_microvolt_per_K": {"900 K": -506}, "undoped_seebeck_coefficient_with_scattering_by_density_of_states_microvolt_per_K": {"900 K": -905}, "undoped_seebeck_coefficient_by_axis_microvolt_per_K": {"a": {"900 K": -479}, "c": {"900 K": -971}}, "undoped_conductivity_over_relaxation_time_1e18_per_ohm_m_s": {"900 K": 0.00015}, "undoped_conductivity_over_relaxation_time_by_axis_1e18_per_ohm_m_s": {"a": {"900 K": 0.00022}, "c": {"900 K": 2.5e-05}}, "undoped_carriers_of_each_sign_per_cm3": {"900 K": 1500000000000000.0}, "fermi_level_above_the_conduction_band_bottom_eV": {"300 K": [-0.04, 0.04, 0.21, null], "600 K": [-0.13, -0.01, 0.21, null], "900 K": [-0.25, -0.07, 0.19, null]}, "conductivity_mass_in_electron_masses": {"300 K": [0.3, 0.31, 0.41, null], "600 K": [0.34, 0.35, 0.42, null], "900 K": [0.38, 0.38, 0.45, null]}, "seebeck_mass_in_electron_masses": {"300 K": [0.31, 0.32, 0.29, null], "600 K": [0.32, 0.32, 0.29, null], "900 K": [0.31, 0.31, 0.28, null]}, "highest_power_factor_over_relaxation_time_1e10_W_per_m_K2_s": {"300 K": 2.5, "600 K": 5.7, "900 K": 8.5}, "doping_at_that_power_factor_per_cm3": {"300 K": 2e+19, "600 K": 3e+19, "900 K": 4e+19}, "seebeck_coefficient_at_that_power_factor_microvolt_per_K": {"300 K": -132, "600 K": -157, "900 K": -166}, "gap_of_these_bands_eV": 1.69}, "ground_state": {"method": "r²SCAN", "program": "dft", "energy_above_hull_meV_per_atom": 38, "magnetic_order": "none"}, "notes_on_the_results": {"notes": ["The bands have a gap of 1.69 eV, against a gap of 1.72 eV without spin–orbit coupling.", "The sums count the calculated bands' states within 1.2 eV of the band edges, with BoltzTraP2's limit on the Fermi function's argument (fd._FD_XMAX) set to 60. For the second set, our script finds the mean squared velocity at each energy in bins of 0.005 meV, on up to eight randomly shifted k-meshes.", "BoltzTraP2 interpolated the bands from 402 k-points that symmetry leaves distinct, and misses further points near the edges by about 1 meV. The crystal's lattice planes lie up to 16.5 Å apart, so each k-point near a band edge was put on a line of 16 across the zone, at right angles to those planes. As a check, the sums were repeated with lines of half as many, and with a Fourier series that is smoother from one line to the next, each time with other random shifts. That changes the given tables of Seebeck coefficients and conductivities by 1% or less, with a coefficient's size taken as at least 86 μV/K and at most 500.", "The undoped values hang on the gap, and the coefficient above all on the assumption that electrons and holes have the same relaxation time. At 900 K they hold only for a perfect crystal, since a real one's defects can outnumber so few carriers. At 300 and 600 K so few carriers cross the gap that they aren't given.", "A null Seebeck coefficient at one doping is where the Fermi level would lie over 0.5 eV beyond the gap, which wasn't calculated."]}, "run_times": {"this_property": ["r²SCAN+SOC single point with band energies, 5 runs (10 atoms, 49 k-points): from 12 s (bands at 21 k-points) to 91 s (bands at 170 k-points) on 16 vCPUs, summing to 3.6 min.", "BoltzTraP2, band interpolation and Boltzmann transport, 3 runs (10 atoms, 8 bands): from 19 s (210 irreducible k-points) to 31 s (402 irreducible k-points) on 4 vCPUs (AMD EPYC), summing to 79 s.", "Together these used 63 vCPU-minutes."]}}